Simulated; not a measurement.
{"formula": "Mg3N2", "space_group": "R-3c", "property": "lattice thermal conductivity", "of": {"temperature_K": 300}, "method": {"name": "the phonons' Boltzmann equation with three-phonon, four-phonon and isotope scattering, and wave-like tunnelling between branches, on forces from r²SCAN", "program": "The DFT code, phono3py 4.13 and FourPhonon 1.3, with our own scripts for the force constants", "known_error": "In our test of r²SCAN near 300 K on 44 crystals that are bonded in three dimensions, it lay typically 13% above single crystals' measured values and 50% above polycrystals', and one in ten was off by a factor of 2."}, "notes": ["The conductivity is a mean over directions, for the perfect lattice as it is at 0 K, whether or not that survives to this temperature.", "The force constants were fitted to the forces in 96 randomly displaced supercells, with Born charges found by perturbation theory with r²SCAN.", "The strongest bonds set the cubic forces' share, which says little of a loosely held atom.", "The carriers' medians are weighted by the heat that each mode carries, and that of the free path needn't be the product of the other two. These medians follow whichever modes still carry the heat, so more scattering can raise them.", "Branches are counted from the lowest at each wavevector.", "The phonons' mesh has 1,089 wavevectors, and a listed mode's share of the heat is that of all its equivalent wavevectors together. The modes nearest Γ also stand for the longer waves that the mesh misses, so their shares, and those of the lowest frequencies, depend on the mesh.", "Tunnelling between branches is in the conductivity, and is left out of the shares of the heat and of the medians.", "Wavevectors q are in the reciprocal axes of the conventional cell.", "The remaining notes are on the crystal's structure and ground state.", "The gap in r²SCAN is typically 20 to 30% too narrow, by our tests."], "caution": "The crystal's structure or ground state is in some doubt; see the notes after the results.", "values": {"conductivity_W_per_m_K": 16, "conductivity_by_axis_W_per_m_K": {"a": 16, "b": 16, "c": 17}, "isotopically_pure_conductivity_W_per_m_K": 17, "conductivity_in_100_nm_grains_W_per_m_K": 11, "conductivity_by_axis_within_one_100_nm_grain_W_per_m_K": {"a": 10, "b": 10, "c": 11}, "frequency_below_which_heat_is_carried_in_100_nm_grains_cm-1": {"50%": 162, "90%": 361}, "percent_of_heat_by_the_lowest_three_branches_in_100_nm_grains": 64, "lattice_thermal_diffusivity_mm2_per_s": 6.3, "isochoric_heat_capacity_MJ_per_m3_K": 2.59, "heat_carriers": {"median_free_path_nm": 40, "median_speed_km_per_s": 5.0, "median_lifetime_ps": 6.7, "percent_of_heat_capacity_that_carries_half_the_heat": 1.2}, "frequency_below_which_heat_is_carried_cm-1": {"50%": 124, "90%": 333}, "percent_of_heat_by_frequency_cm-1": {"0 to 50": 7, "50 to 100": 32, "100 to 150": 22, "150 to 200": 14, "200 to 250": 6, "250 to 300": 4, "300 to 350": 8, "350 to 400": 4, "over 400": 4}, "percent_of_heat_by_branch": {"1": 19, "2": 27, "3": 30, "4": 2, "5": 1, "6": 2, "7 to 30": 20}, "modes_that_carry_the_most_heat": [{"branch": 3, "at": "q = (1/11, 0, 0)", "equivalent_wavevectors": 6, "frequency_cm-1": 62, "speed_km_per_s": 9.4, "lifetime_ps": 37, "percent_of_heat": 6.2}, {"branch": 2, "at": "q = (1/11, 0, 0)", "equivalent_wavevectors": 6, "frequency_cm-1": 37, "speed_km_per_s": 5.7, "lifetime_ps": 58, "percent_of_heat": 3.5}, {"branch": 2, "at": "q = (1/11, 0, 1/3)", "equivalent_wavevectors": 6, "frequency_cm-1": 56, "speed_km_per_s": 5.4, "lifetime_ps": 57, "percent_of_heat": 3.3}, {"branch": 3, "at": "q = (0, 0, 1/3)", "equivalent_wavevectors": 2, "frequency_cm-1": 67, "speed_km_per_s": 8.5, "lifetime_ps": 48, "percent_of_heat": 3.1}, {"branch": 1, "at": "q = (0, 1/11, 1/3)", "equivalent_wavevectors": 6, "frequency_cm-1": 55, "speed_km_per_s": 5.3, "lifetime_ps": 43, "percent_of_heat": 2.4}, {"branch": 3, "at": "q = (1/11, 0, 1/3)", "equivalent_wavevectors": 6, "frequency_cm-1": 92, "speed_km_per_s": 8.9, "lifetime_ps": 14, "percent_of_heat": 2.1}, {"branch": 1, "at": "q = (1/11, 0, 0)", "equivalent_wavevectors": 6, "frequency_cm-1": 36, "speed_km_per_s": 5.4, "lifetime_ps": 33, "percent_of_heat": 1.9}, {"branch": 3, "at": "q = (1/11, 1/11, 0)", "equivalent_wavevectors": 6, "frequency_cm-1": 106, "speed_km_per_s": 9.2, "lifetime_ps": 13, "percent_of_heat": 1.7}], "heat_capacity_weighted_anharmonic_linewidth_percent_of_frequency": 1.0, "cubic_forces_at_classical_thermal_displacements_percent_of_harmonic": 15, "four_phonon_percent_of_heat_carrying_phonons_scattering": 3, "tunnelling_percent_of_conductivity": 2}, "structure": {"cell": {"a": 5.386, "c": 14.277}, "sites": [["Mg", "18e", 0.2988, 0, 0.25], ["N", "12c", 0, 0, 0.1449]], "relaxed_in": "r²SCAN", "starting_structure": "a calculated one from the Alexandria database"}, "ground_state": {"method": "r²SCAN", "program": "dft", "energy_above_hull_meV_per_atom": 56, "magnetic_order": "none"}, "notes_on_the_results": {"notes": ["The conductivity would be 3% higher without four-phonon scattering, and unchanged in the relaxation-time approximation.", "Our own correction for the longest sound waves, which phono3py's mesh samples poorly, gives 11% of the conductivity.", "The grains' walls are taken to scatter every phonon. The conductivity in grains includes 0.41 W/(m K) of tunnelling, which was calculated again with the walls' scattering added to the modes' widths. The values by axis within one grain include tunnelling.", "By the fitted force constants, the lowest optical mode at Γ is 229 cm⁻¹, with 100% of its kinetic energy on Mg; and the lowest mode of the waves that double the cell, at q = (0, 1/2, 1), is 156 cm⁻¹, with 85% of its kinetic energy on Mg and 15% on N. A mode can be low because its atoms are heavy, so these shares needn't show which atom is held most loosely.", "A separate calculation of its harmonic spectrum, by frozen waves, found no imaginary mode at its own wavevectors.", "The remaining notes are on the crystal's structure and ground state.", "The crystal lies 56 meV per atom above another structure of this formula, one from the Materials Project in space group Ia-3."]}, "run_times": {"this_property": ["Drawing of randomly displaced supercells: 1 s on 4 vCPUs (AMD EPYC).", "r²SCAN single point, 38 runs: from 6 s (30 atoms, 36 k-points) to 19 s (50 atoms, 3×3×3 k-mesh) on 16 vCPUs (AMD EPYC), summing to 7.1 min.", "r²SCAN single point, 62 runs: from 11 s (30 atoms, 18 k-points) to 22 s (50 atoms, 9 k-points) on 4 vCPUs (AMD EPYC), summing to 17 min.", "r²SCAN DFPT permittivity and Born charges with their ground state (10 atoms, 5×5×5 k-mesh, 7×7×7 k-mesh for the density and further k-points of its own for the field's response): 18 s on 16 vCPUs (AMD EPYC).", "phono3py and FourPhonon, phonon Boltzmann transport with three-phonon scattering and randomly sampled four-phonon processes, after a fit of force constants to given forces (10 atoms, 1,089 three-phonon q-points): 5.1 min on 16 vCPUs (AMD EPYC).", "Together these used 4.5 vCPU-hours."]}}